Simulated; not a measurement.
{"formula": "CsSc(SeO3)2", "space_group": "Pnma", "property": "band gap", "method": {"name": "HSE06, without phonons or spin–orbit coupling, but for the values that name the coupling", "program": "dft", "known_error": "In our tests on crystals other than halides to which it gave 4 to 6 eV, HSE06 missed 14 measured band gaps by 0.4 eV on average, nearly always too narrow, and 28 edges of absorption by as much, either way."}, "notes": ["HSE06's band edges were sought on its k-mesh, at points where the ground state's bands lie at or near their edges, and where its own levels pointed to a narrower gap. So a place that symmetry doesn't fix is usually taken from those bands, and is only rough.", "Coordinates of k are in the reciprocal axes of the conventional cell."], "values": {"band_gap_eV": 5.86, "gap_type": "indirect", "valence_top_at": "near k = (0, 0.25, 0.27)", "conduction_bottom_at": "zone-boundary point k = (0, 0.5, 0.5)", "least_direct_gap_eV": 5.89, "least_direct_gap_at": "zone-boundary point k = (0, 0.5, 0.5)", "band_gap_with_spin_orbit_eV": 5.86}, "measured": ["Measured: optical gap 5.2 eV (298 K, UV-vis diffuse reflectance)."], "structure": {"cell": {"a": 17.629, "b": 5.629, "c": 7.015}, "sites": [["Cs", "4c", 0.1064, 0.25, 0.1299], ["Sc", "4c", 0.3705, 0.25, 0.1465], ["Se", "4c", 0.0314, 0.25, 0.6091], ["Se", "4c", 0.2505, 0.25, 0.5844], ["O", "4c", 0.315, 0.25, 0.405], ["O", "4c", 0.4348, 0.25, 0.8848], ["O", "8d", 0.0524, 0.0139, 0.7518], ["O", "8d", 0.1953, 0.0164, 0.5209]], "relaxed_in": "r²SCAN", "starting_structure": "a measured one from the Crystallography Open Database"}, "ground_state": {"method": "r²SCAN", "program": "dft", "energy_above_hull_meV_per_atom": 0, "band_gap_eV": 4.76, "magnetic_order": "none"}, "notes_on_the_results": {"notes": ["Spin–orbit coupling doesn't change the gap in r²SCAN on this structure, and so is taken not to change HSE06's."]}, "run_times": {"this_property": ["HSE06 single point with band energies (40 atoms, 12 k-points, bands at 9 k-points): 72 s on 32 vCPUs (AMD EPYC).", "r²SCAN+SOC single point with band energies (40 atoms, 16 k-points, with a search for the band edges over many further k-points): 45 s on 16 vCPUs (AMD EPYC).", "Together these used 50 vCPU-minutes.", "Of these, the runs added for a study of the band edges with spin–orbit coupling (methods run: r²SCAN+SOC) used 12 vCPU-minutes.", "A calculation may also rest on runs that weren't added for it."]}}